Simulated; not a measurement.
{"film": "amorphous In–Ga–Zn oxide (In:Ga:Zn = 4:1:1)", "defect": "one added H", "method": "Plane-wave PAW DFT in VASP 6.6.1, with the potentials In_d, Ga_d_GW, Zn, O and H, at 450 eV, in a periodic amorphous cell of about 72 metal atoms, made self-consistent at the one k-point (¼, ¼, ¼). Each run begins with a rough one in PBEsol, which in a charged cell gives a BRMIX warning, as it starts from neutral atoms. Every run is a single point at a structure that r²SCAN relaxed in our DFT code, in a cell that a learned potential had quenched. A defect's structure is a minimum from a search about one site. It needn't be the lowest there, nor its charge the stable one. The cell has one defect for about 100 O, and a uniform background cancels any charge. Its O are matched to the perfect film's by the least movement, which also names any vacant site, and a distance from the defect is from the nearest of that site and its H. The O K edge is the absorption of X-rays by one O's 1s electron, in the dipole approximation, as the mean of three polarisations. The cell is made self-consistent, without spin, with a whole 1s electron or half of one taken from that O and from the cell, in the meta-GGA r²SCAN or LAK. With that density held, the empty levels are found at four special k-points. A line's energy is its level, plus the cost in total energy of the whole hole in the same functional, plus one constant for each method, which puts crystalline ZnO's highest peak at 537.6 eV, the median of seven published spectra, which span 1.1 eV. Lines are Gaussians, 1 eV wide at half height, and there are no vibrations or excitations of a second electron. Everything is for 528 to 548 eV. The edge is where the cross-section first reaches 0.25 Mb, the mean energy is weighted by it, and a peak is a maximum that stands out by 3% of the highest. An initial-state shift is the depth of r²SCAN's 1s level with no hole, less the mean in the perfect cell. For that, the levels of the half of the atoms that lie furthest from the defect are aligned with the perfect cell's. The O is the hydroxyl's, or at a vacancy the one within 4 Å whose level the vacancy changes most, up or down. It's compared with the O at the same site of the perfect film. A film's spectrum would be the mean over all its O. The initial-state shifts aren't corrected for the charged defect's periodic images or background. In, Ga and Zn count as bonded to O within 2.65, 2.35 and 2.5 Å, and to H within 2.45, 2.2 and 2.25, and H to O within 1.3.", "film's_making": "The film is modelled by 7 cubic, periodic and stoichiometric cells of 174 atoms, with no surface and no hydrogen of their own. A learned potential cooled each from a melt, at 10 K/ps from 1,900 to 700 K, at no pressure. 1 more of this film's cells was dropped for beginning to crystallise. r²SCAN relaxed the cells to zero pressure, though a cube keeps a shear stress of about 1 GPa, and aged them: it put a vacancy (neutral, and +2) or a proton at each O, or a hydride beside each metal atom, relaxed, undid that and relaxed again, and kept any form that was over 0.04 eV lower with no O–O or metal–metal bond. A wider search can still find lower ones. A sputtered or ALD film isn't made so, and its structure may differ.", "known_errors": "At three sites in r²SCAN with a whole hole, a 3×3×3 mesh in place of the four k-points changed the cross-section by 1% on average, and moved the edge and peaks by at most 0.1 eV, though a faint peak can come or go. No larger cell was tried, and no second code has repeated a spectrum.", "lab_check": "Six measured peaks of crystalline β-Ga₂O₃, In₂O₃ and Mg(OH)₂ were compared with our nearest ones. On the scale that we had fixed beforehand, from the highest peaks of ZnO and MgO, r²SCAN's with a whole hole were 1.0 eV off on average, or 30% of the peaks' spacing, which misses our bar of 15%. That matched different peaks of MgO, so after seeing the spectra we set the scale here on ZnO alone. On it the miss is 0.5 eV (15%) with a whole hole in either functional, which is no fresh test. Half a hole does as well on the oxides, but gives no separate first peak in the hydroxide. The heights weren't checked, and we found no measured spectrum of a film like these or of a defect.", "series": "O K edges: added H atoms in amorphous In–Ga–Zn oxide (In:Ga:Zn = 4:1:1)", "cell": {"name": "cell 7, site 169", "atoms_with_no_defect": "In48 Ga12 Zn12 O102", "side_Å": 13.24, "film's_density_g/cm³": 6.37}, "charge": "+1", "hydrogen_is": "a hydroxyl", "atoms_within_4_Å_of_the_defect_or_described_below,_by_their_numbers_in_this_cell,_xyz_in_Å": "H 174: 0.00 0.00 0.00; O 151: -0.57 0.62 -0.52; O 131: 0.89 -0.55 1.57; In 33: -2.54 -0.14 0.05; Zn 70: 0.43 0.83 -2.37; In 20: -0.28 2.28 1.11; O 144: 0.42 -2.51 -0.79; O 92: -1.77 -1.70 1.27; In 8: 0.25 -2.48 1.32; O 73: 1.84 2.14 0.54; In 35: 2.75 0.40 1.19; O 169: -2.35 1.49 1.55; O 74: 1.56 -0.75 -2.85; Zn 71: 2.25 -2.04 -1.47; O 76: 3.44 -0.64 -0.47; O 95: 0.24 1.79 3.04; In 34: 0.20 -0.20 3.59; O 124: -1.02 0.08 -3.71; O 87: -0.40 3.88 -0.22; O 105: -0.51 2.62 -2.88; O 121: 2.07 2.18 -2.59; O 173: -3.44 -1.40 -1.42", "O": "atom 151", "is": "a hydroxyl's O", "neighbours_(and_how_many_O_each_metal_has)": "Zn at 2.12 Å (5 O), In at 2.18 Å (5 O), In at 2.34 Å (6 O); H at 0.987 Å", "from_the_defect_Å": 0.99, "in_the_perfect_film": "Zn at 1.97 Å (5 O), In at 2.05 Å (5 O), In at 2.13 Å (6 O)", "moved_from_there_Å": 0.35, "initial-state_shift_in_r²SCAN_eV": 1.29, "of_which_the_change_from_the_perfect_film_eV": 1.65, "absorption_in_the_perfect_film": {"cross-section_in_Mb_at_every_0.5_eV_from_528_eV": {"r²SCAN, whole hole": "0.00 0.00 0.00 0.01 0.04 0.11 0.22 0.35 0.51 0.70 0.81 0.88 0.95 0.86 0.71 0.61 0.60 0.61 0.61 0.66 0.69 0.61 0.54 0.48 0.45 0.45 0.45 0.42 0.37 0.36 0.39 0.38 0.35 0.36 0.35 0.37 0.42 0.45 0.44 0.44 0.43", "r²SCAN, half a hole": "0.00 0.00 0.01 0.03 0.07 0.14 0.24 0.35 0.52 0.68 0.78 0.90 1.00 1.04 0.91 0.76 0.73 0.71 0.74 0.81 0.80 0.76 0.68 0.61 0.58 0.59 0.58 0.51 0.46 0.47 0.45 0.42 0.42 0.40 0.38 0.42 0.48 0.48 0.48 0.48 0.47", "LAK, whole hole": "0.00 0.00 0.00 0.01 0.05 0.12 0.23 0.35 0.52 0.72 0.86 0.94 0.97 0.82 0.66 0.57 0.57 0.59 0.59 0.63 0.66 0.58 0.50 0.45 0.42 0.42 0.43 0.41 0.37 0.37 0.38 0.37 0.35 0.35 0.35 0.36 0.41 0.45 0.44 0.42 0.41"}, "peaks_in_eV_(and_Mb)": {"r²SCAN, whole hole": "534.0 (0.95), 537.8 (0.70), 543.1 (0.39)", "r²SCAN, half a hole": "534.4 (1.04), 537.6 (0.82)", "LAK, whole hole": "533.8 (0.98), 537.8 (0.66), 546.6 (0.45)"}, "edge_eV": {"r²SCAN, whole hole": 531.13, "r²SCAN, half a hole": 531.07, "LAK, whole hole": 531.09}, "mean_energy_eV": {"r²SCAN, whole hole": 538.4, "r²SCAN, half a hole": 538.49, "LAK, whole hole": 538.34}}, "absorption_with_the_defect": {"cross-section_in_Mb_at_every_0.5_eV_from_528_eV": {"r²SCAN, whole hole": "0.00 0.00 0.00 0.00 0.00 0.00 0.00 0.00 0.03 0.09 0.19 0.31 0.47 0.65 0.80 0.94 1.05 1.03 1.06 1.36 1.48 1.17 0.89 0.80 0.76 0.65 0.53 0.47 0.43 0.39 0.38 0.36 0.32 0.30 0.31 0.30 0.28 0.28 0.28 0.30 0.31", "r²SCAN, half a hole": "0.00 0.00 0.00 0.00 0.00 0.00 0.00 0.02 0.05 0.12 0.21 0.33 0.47 0.60 0.66 0.72 0.84 0.89 0.80 0.79 1.02 1.27 1.41 1.42 1.29 1.03 0.85 0.73 0.62 0.57 0.56 0.50 0.45 0.43 0.39 0.36 0.34 0.33 0.33 0.33 0.34", "LAK, whole hole": "0.00 0.00 0.00 0.00 0.00 0.00 0.00 0.00 0.03 0.09 0.18 0.29 0.44 0.64 0.84 0.99 1.08 1.06 1.07 1.35 1.44 1.12 0.84 0.75 0.73 0.65 0.52 0.46 0.43 0.38 0.36 0.36 0.33 0.31 0.31 0.31 0.28 0.27 0.28 0.30 0.31"}, "peaks_in_eV_(and_Mb)": {"r²SCAN, whole hole": "537.8 (1.50)", "r²SCAN, half a hole": "536.4 (0.89), 539.3 (1.43)", "LAK, whole hole": "536.1 (1.09), 537.8 (1.47)"}, "edge_eV": {"r²SCAN, whole hole": 533.26, "r²SCAN, half a hole": 533.17, "LAK, whole hole": 533.34}, "mean_energy_eV": {"r²SCAN, whole hole": 539.01, "r²SCAN, half a hole": 539.62, "LAK, whole hole": 539.01}}, "change_from_the_perfect_film_eV": {"edge": {"r²SCAN, whole hole": 2.13, "r²SCAN, half a hole": 2.1, "LAK, whole hole": 2.25}, "mean energy": {"r²SCAN, whole hole": 0.62, "r²SCAN, half a hole": 1.14, "LAK, whole hole": 0.67}}, "run_times": ["r²SCAN ground state, with core levels and field gradients, in VASP, 2 runs (174 to 175 atoms): 529 to 646 s each on 16 vCPUs (Intel Xeon).", "r²SCAN single point with a core hole, and its absorption at that density, in VASP, 2 runs (174 to 175 atoms): 1,890 to 2,618 s each on 16 vCPUs (AMD EPYC).", "r²SCAN single point with half a core hole, and its absorption at that density, in VASP, 2 runs (174 to 175 atoms): 2,161 to 3,116 s each on 16 vCPUs (AMD EPYC, Intel Xeon).", "LAK single point with a core hole, and its absorption at that density, in VASP, 2 runs (174 to 175 atoms): 1,746 to 2,438 s each on 16 vCPUs (AMD EPYC, Intel Xeon).", "LAK ground state, with core levels and field gradients, in VASP, 2 runs (174 to 175 atoms): 1,015 to 1,182 s each on 16 vCPUs (AMD EPYC)."]}